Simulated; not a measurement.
{"formula": "Y2Zn7Ga", "space_group": "P-4m2", "property": "optical response and colour of a metal", "method": {"name": "r²SCAN", "program": "dft", "known_error": "In our tests on 21 metals, its reflectance near 633 nm missed the measured one by 4 percentage points in the median, but by 19 to 28 in copper, TiN and AuAl₂, and in an earlier test by 38 in VN."}, "notes": ["The spectrum is that of independent particles, without local fields or spin–orbit coupling. The free electrons' damping isn't calculated, but taken as 0.1 eV. The transitions between bands are smeared by 0.1 eV, and their lifetimes, which would smooth peaks and dips, are left out.", "A reflectance is a flat surface's at normal incidence, and the colour is that of its mirror reflection in daylight. They and ε are means over polarisations. The film is free-standing and has that mean ε, and the sunlight is AM1.5G. The sphere is far smaller than the wavelength, and a value for a range is a mean over photon energy. The dip is the lowest clear local minimum from 390 to 750 nm, and its place is only rough.", "The lowest plasmon is taken as the first energy at which ε₁ rises through zero with an ε₂ under 2, or under 5 if that zero is sharp. The strongest peak of energy loss can lie far higher. Over 8 eV ε₁ often grazes zero, so the plasmon can be many eV wide, and another zero could have counted. Its energy hasn't been tested against measurement."], "structure": {"cell": {"a": 4.122, "c": 10.423}, "sites": [["Y", "2g", 0, 0.5, 0.2486], ["Zn", "1a", 0, 0, 0], ["Zn", "1b", 0.5, 0.5, 0], ["Zn", "1c", 0.5, 0.5, 0.5], ["Zn", "2g", 0, 0.5, 0.6375], ["Zn", "2g", 0, 0.5, 0.8664], ["Ga", "1d", 0, 0, 0.5]], "relaxed_in": "r²SCAN", "starting_structure": "a calculated one from the Alexandria database"}, "values": {"unscreened_plasma_energy_of_free_electrons_eV": 5.86, "least_unscreened_plasma_energy_over_polarisations_eV": 5.4, "polarisation_of_plasmon_and_onset": "across c", "lowest_plasmon_eV": 13.25, "interband_onset_eV": null, "reflectance_percent": {"450 nm": 48, "550 nm": 49, "633 nm": 49, "650 nm": 53}, "permittivity_at_633_nm": {"ε1": -2.5, "ε2": 11}, "dip_in_reflectance": {"wavelength_nm": 390, "reflectance_percent": 46}, "interband_ε2": {"0.5 eV": 50, "0.75 eV": 43, "1 eV": 22, "1.25 eV": 21, "1.5 eV": 15, "2 eV": 11, "3 eV": 13, "5 eV": 7.7}, "plasmonic_quality_−ε1/ε2_at_633_nm": 0.23, "colour_CIELAB": {"L*": 75, "a*": -1, "b*": 1, "C*": 1}, "sunlight_absorbed_by_an_opaque_piece_percent": 35, "daylight_through_a_10_nm_film_percent": 32, "width_of_hyperbolic_range_eV": 0.0, "absorption_of_a_small_sphere_in_water_um2_per_um3": {"400 to 700 nm": 19, "700 to 1350 nm": 5.3}, "mean_interband_ε2_from_800_to_2500_nm": 29}, "ground_state": {"method": "r²SCAN", "program": "dft", "energy_above_hull_meV_per_atom": 30, "magnetic_order": "none"}, "notes_on_the_results": {"notes": ["The free electrons' plasma energy is 5.86 eV (6.1 across c and 5.4 along c). The plasmon is given for light polarised across c, where the crystal conducts best. That polarisation's ε₁ first rises through zero at 3.09 eV, but with an ε₂ of 13 that is too damped to count as a plasmon. The lowest zero that is sharp, or has little loss, is the plasmon at 13.25 eV.", "Up to 8 eV, the mean ε₂ of the transitions between bands has a local peak of 15 at 3.4 eV. For light polarised across c, the ε₂ of the transitions between bands is already over 1 at 0.3 eV, the lowest energy that is looked at, so no onset is given. A clear window, in which it stays under 1 just above the plasmon, is looked for only where the plasmon lies under 5 eV.", "Between 0.5 and 5 eV, a small sphere of it in water absorbs with its most prominent peak at 1.92 eV, where its cross-section for each volume is 20 μm² per μm³ and ε is −4.3 + 8.3i for the polarisation that absorbs most. By 5 eV that cross-section has risen further, to 62. The sphere's plasmon needs ε₁ near −3.5 and a small ε₂.", "From 2.19 eV to 3.08 eV, ε₁ is negative for one polarisation and positive for another, and that is the widest of several such stretches. But to count as hyperbolic it has to be larger in size than ε₂ in both, and no such range is 0.05 eV wide. Within that stretch it comes nearest at 2.44 eV, where ε is −2.0 + 15i across c and 1.0 + 13i along c."]}, "run_times": {"this_property": ["r²SCAN single point with independent-particle optics (10 atoms, 384 k-points, 192-point k-mesh for the optics, 125 bands, k·p interpolation between the k-points): 90 s on 4 vCPUs (AMD EPYC)."]}}